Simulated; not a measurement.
{"formula": "ZrNi5Pt6", "space_group": "Cmmm", "property": "magnetocrystalline anisotropy and orbital moments", "method": {"name": "r²SCAN with spin–orbit coupling, in the projected form, by second variation, summed by tetrahedra", "program": "dft", "known_error": "On 20 ferromagnetic metals in our tests, given their measured structures and orders, it had the measured easy direction for 16 and the anisotropy constant within a factor of two for 10, but another order can reverse its sign. r²SCAN has no unique form for spins that can tilt. On 60 random magnets with small cells, in the DFT code but with smearing, older PAW data and coarser k-meshes, the spin–orbit part in its multicollinear form, which we trust less, differed from the projected form's by a median of 21%, and had the other sign for 6. In the projected form, second variation came within 10% of self-consistent runs for 56 of the 58 of those that had both."}, "notes": ["The anisotropy field is 2K/M, the magnetic hardness is √(K/μ₀M²), and the bound on the energy product is for a coercivity as large as that field.", "With so heavy an element, second variation can be a third off a self-consistent result.", "The anisotropy is for 0 K, and includes the dipolar energy. We haven't tested the orbital moments against measurements.", "An element's sites are numbered as they come in the structure.", "The remaining notes are on the crystal's structure and ground state.", "r²SCAN can give a metal moments that are too large, or that the real one lacks, and can choose the wrong order."], "values": {"anisotropy_constant_MJ_per_m3": 3.11, "anisotropy_energy_meV_per_magnetic_atom": 0.65, "easy_axis": "a", "hard_axis": "b", "direction_is_clear_of_the_k_point_error": true, "anisotropy_field_T": 21, "magnetic_hardness_parameter": 5.4, "bound_on_the_energy_product_kJ_per_m3": 27, "spin_magnetisation_T": 0.37, "orbital_moments_μB": {"spins along a": {"Zr": -0.009, "Ni1": 0.029, "Ni2": 0.009, "Ni3": 0.027, "Pt1": 0.068, "Pt2": 0.063}, "spins along c": {"Zr": -0.014, "Ni1": 0.066, "Ni2": 0.015, "Ni3": 0.054, "Pt1": 0.052, "Pt2": 0.058}}}, "structure": {"cell": {"a": 3.877, "b": 11.59, "c": 7.418}, "sites": [["Zr", "2a", 0, 0, 0], ["Ni", "2d", 0, 0, 0.5], ["Ni", "4i", 0, 0.3272, 0], ["Ni", "4j", 0, 0.3405, 0.5], ["Pt", "4l", 0, 0.5, 0.2573], ["Pt", "8n", 0, 0.1698, 0.2588]], "relaxed_in": "r²SCAN", "starting_structure": "a calculated one from the Alexandria database"}, "ground_state": {"method": "r²SCAN", "program": "dft", "energy_above_hull_meV_per_atom": 71, "magnetic_order": "ferromagnetic"}, "notes_on_the_results": {"notes": ["Spin–orbit coupling is added to the collinear state by second variation. In r²SCAN the spin moments within atomic spheres are Zr −0.08, Ni1 0.97, Ni2 0.77, Ni3 0.97, Pt1 0.19, Pt2 0.24 μB.", "The easiest direction is a. Spins along c cost 0.65 meV per magnetic atom more, and along b, the hardest, 0.88. The barrier between the first two is K = 3.11 MJ/m³, to within about 0.10 from the k-points and how they are summed.", "In meV per magnetic atom, the energy along c less that along a is made of +0.61 from spin–orbit coupling in second variation with smearing, +0.04 from removing the smearing and +0.00 from the dipolar fields between the atoms (without a sample's shape). Half the change in each element's spin–orbit energy is Zr +0.01, Ni −0.47, Pt +1.09. That splits what two elements cause together equally between them, and would add up to the first part if second order were exact.", "Orbital moments are means over a site's atoms, projected on orthogonalised (Löwdin) atomic orbitals, in second variation, and positive where parallel to the atom's spin.", "The dipolar part is summed over the spin density of the run without spin–orbit coupling. It leaves out each atom's field on itself, taking an atom to be all the points that lie nearest to it.", "In its projected form, r²SCAN sees the spin density only along the direction that is being tested, so a tilt of the spins away from that direction has no exchange field.", "By the DFT code's own check, the state without spin–orbit coupling may be unstable. No lower one was sought, and it could have another anisotropy.", "The finest k-mesh has 8,100 points. The directions' energies are summed on it by tetrahedra, which have no smearing but converge more slowly with the k-mesh. The density, the spin and orbital moments and the elements' shares have a Gaussian smearing of 0.1 eV. The PAW data and the cutoff, of 627 eV, are the defaults of the DFT code."]}, "run_times": {"this_property": ["r²SCAN single point (12 atoms, 300 k-points, spin-polarised): 94 s on 8 vCPUs (Intel Xeon).", "NumPy and SciPy, dipolar sum over the spin density: 11 s on 8 vCPUs (Intel Xeon).", "r²SCAN single point with force-theorem magnetic anisotropy, continued from the converged state, 2 runs (12 atoms, 300 k-points, spin-polarised): 6.4 min (2,400-point k-mesh for the non-self-consistent bands) and 12 min (8,100-point k-mesh for the non-self-consistent bands) on 8 vCPUs (Intel Xeon).", "Together these used 2.8 vCPU-hours."]}}